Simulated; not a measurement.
{"material": "rutile TiO₂ with 2 Al for Ti and 1 O vacancy in 16 formula units, in the lowest arrangement found, stress-free", "wanted": "its permittivity, soft modes and gap, as a capacitor's dielectric", "series": ["rutile TiO₂ with n times 2 Al for Ti and 1 O vacancy, in the lowest arrangement found, stress-free: the share changes", "rutile TiO₂ with 2 M for Ti and 1 O vacancy in 16 formula units, in the lowest arrangement found, stress-free: M changes", "rutile TiO₂ with 2 Al for Ti in 16 formula units, made neutral, in the lowest arrangement found, stress-free: what makes it neutral changes"], "method": "Plane-wave PAW DFT in VASP 6.6.1 (a patched build, r10), at 0 K and without spin, in a neutral periodic cell, Ti₁₄Al₂O₃₁. It has a cutoff of 600 eV, mostly the GW potentials, a correction for Pulay stress, and 8 k-points, moved a quarter of a step off Γ. The learned potential PET-MAD relaxed all 44 distinct arrangements of the added and missing atoms. It then searched for distortions from 218 shaken starts, and PBEsol relaxed its lowest 4 minima and went on from the lowest. The arrangements had two searches, of which the second and longer favoured symmetric ones, and replaced the first only if PBEsol put it 3 meV per formula unit lower. Each functional relaxed the atoms and the lattice itself, and went on downhill wherever a vibration at Γ was unstable, alone or with a strain, whose stiffness was taken from the learned potential. So only distortions with this cell's period were tried. Force constants are by central differences: along all 138 directions in PBEsol, and along the soft and polar ones (14 in r²SCAN+rVV10 and 14 in the LDA) in the others, with PBEsol's between the rest. Optical permittivities and Born charges are by perturbation theory, which VASP doesn't have for meta-GGAs. So each permittivity that is labelled r²SCAN+rVV10 has that functional's structure and forces, but PBEsol's optical part and Born charges on that structure. For fields of 1 MV/cm, the atoms are relaxed at fixed strain under the field's forces on their zero-field Born charges, with the symmetry that the field leaves. Gaps are on a finer mesh through Γ. A hybrid's is for the r²SCAN+rVV10 structure, as PBEsol's gap there plus the hybrid's change from it on a coarse mesh. The dielectric-dependent hybrid is PBE0 with its share of exact exchange set to 1 over PBEsol's mean optical permittivity there.", "definitions": "Permittivities are relative and at fixed strain, for one domain with classical ions at 0 K, and have no part from moving walls, hopping defects or carriers. a, b and c are the conventional axes of the ideal rutile structure, as this cell deforms them. Where it shears them, values along a, b and c are along the three perpendicular directions that lie nearest to them. A mean is a third of the trace. A numerical range is for every force constant being 0.1 eV/Å² stiffer or softer, and a permittivity is given as over a value where a direction that carries a dipole is too flat to resolve. The permittivity between two fields is the change in electric displacement over the change in field, each applied to the relaxed cell. An axis's soft mode is the lowest transverse vibration that gives at least a tenth of the ions' permittivity along it, or else the one that gives most. Where several give about a tenth, a slight change in the forces can change which that is. A negative frequency is an imaginary one. A polar distortion is one that allows a polarisation which the ions on their ideal sites wouldn't, and may be only a dopant's off-centring. Shifts are from the nearest ideal sites, less the anions' mean shift. Their polarisation has no part from the electrons, and includes that of the atoms that move around a dopant or vacancy, which isn't ferroelectricity. Space groups hold within 0.012 Å, and coordinations are Hoppe's effective ones. A cell's framework is the bonds of the cations on Ti's sites, up to 1.3 times each one's mean length. The cell counts as its phase while it keeps most of the ideal framework's bonds, gains few others, and keeps roughly its shape, so it may be tilted, distorted, or rebuilt around a dopant.", "known_errors": ["Against measurements, where the first method is judged by marks that were set beforehand. In these checks alone, a cell with any polar distortion counts as having a 1/ε of 0, since none of the measured crystals is ferroelectric.", "1/ε of rutile, anatase, SnO₂ and GeO₂ at room temperature, in r²SCAN+rVV10, PBEsol and the LDA: 7 values are off by a mean 27%, 31% and 21%, or with signs −23%, −31% and −19% (mark 20%). That misses.", "1/ε of rutile, titanates and BaZrO₃ under 50 K, in r²SCAN+rVV10, PBEsol and the LDA: 6 values are off by a mean 32%, 49% and 31%, or with signs −27%, −49% and −2.7% (mark 20%). That misses.", "1/ε between undoped oxides or their axes, in r²SCAN+rVV10, PBEsol and the LDA: 20 changes are off by 23%, 24% and 26% of their mean size (mark 50%); the sign is right in 20, 20 and 20 of 20 (mark 80%). That passes. Scored again afterwards, with each polar cell's own permittivity: 20 changes are off by 24%, 26% and 26% of their mean size; the sign is right in 20, 19 and 20 of 20.", "1/ε with doping or alloying, in rutile, perovskites and MgO, where Al in rutile has only a sign, in r²SCAN+rVV10, PBEsol and the LDA: 7 changes are off by 132%, 122% and 136% of their mean size (mark 50%); the sign is right in 8, 5 and 7 of 10 (mark 80%). That misses. Scored again afterwards, with each polar cell's own permittivity: 7 changes are off by 62%, 72% and 63% of their mean size; the sign is right in 8, 6 and 7 of 10.", "SrTiO₃'s permittivity between ±1 MV/cm at room temperature, from a fit that is probably extrapolated, and which of two directions in rutile a field lowers more, in r²SCAN+rVV10, PBEsol and the LDA: 1 value is off by 39%, 54% and 17%, or with signs 39%, 54% and 17% (mark 30%); the sign is right in 1, 1 and 1 of 1 (mark 100%). That misses.", "Undoped oxides' soft modes at room temperature, in r²SCAN+rVV10, PBEsol and the LDA: 11 values are off by a mean 17%, 27% and 15%, or with signs −14%, −27% and −9% (mark 15%). That misses.", "Undoped oxides' lattice constants at room temperature, in r²SCAN+rVV10, PBEsol and the LDA: 12 values are off by a mean 0.2%, 0.3% and 1.2%, or with signs −0.2%, −0.3% and −1.2% (mark 0.5%). That passes.", "Undoped oxides' optical permittivity, which for the first method is PBEsol's on its structure, in r²SCAN+rVV10, PBEsol and the LDA: 7 values are off by a mean 15%, 16% and 15%, or with signs 15%, 16% and 15% (mark 10%). That misses.", "Undoped oxides' gaps, mostly optical ones, in HSE06, the dielectric-dependent hybrid, r²SCAN+rVV10, PBEsol and the LDA: 18 values are off by a mean 8%, 6%, 29%, 42% and 40%, or with signs −2.6%, 3.0%, −29%, −42% and −40% (mark 10%); 11 changes are off by 38%, 20%, 38%, 48% and 43% of their mean size (mark 50%); the sign is right in 10, 11, 10, 9 and 10 of 11 (mark 80%). That passes.", "Undoped rutile TiO₂ is much too soft here. Its permittivity in r²SCAN+rVV10 is about 270 along a and 440 along c, against a measured 90 and 167 at room temperature, and 115 and 251 at 4 K (Samara and Peercy). So it probably turns polar too readily with strain or dopants. In PBEsol even the stress-free crystal distorts, by its vibration at (½, ½, ¼), which the real one doesn't.", "A ferroelectric cell's permittivity is that of one frozen domain. So a dopant or strain that makes it more polar can lower it here, and yet raise it at room temperature, by bringing the Curie point nearer. No such permittivity has a check against measurements.", "A finer k-mesh moved a soft mode's force constant by up to 0.1 eV/Å² in rutile, anatase and SrTiO₃, which is about 3% of a permittivity of 100, and 30% of one of 1,000. Equivalent axes can differ by as much. Four cases were repeated whole on finer meshes, which moved their gaps by under 1%.", "In the first 63 repeats in Quantum ESPRESSO, with other potentials, PBEsol's 1/ε differed by a median 3%. Soft crystals differed more: KTaO₃'s permittivity was about 330 here and 2,500 there, and BaO's 109 and 75.", "A doped cell is one arrangement, and not an average over them. So the arrangement, and the cell's shape, can decide the sign of a change, and of a trend with the share.", "The learned potential slightly favours polar forms. Of the first 135 cells that were searched again from another seed, two ended lower, by 1 and 4 meV per formula unit. "], "doubts": ["Some of these results are doubtful; see the notes after them."], "mean_static_permittivity": {"PBEsol": 172, "LDA": 200}, "principal_static_permittivities": {"PBEsol": [71.0, 154, 292], "LDA": [60.1, 102, 438]}, "optical_permittivity_along_a_b_c": {"PBEsol": [6.16, 6.16, 7.56], "LDA": [6.27, 6.27, 7.71]}, "along c (the most polarisable axis in PBEsol)": {"static_permittivity's_numerical_range": {"PBEsol": [257, 324], "LDA": [372, 540]}, "permittivity_between_fields_of_±1_MV_per_cm": {"PBEsol": 271, "LDA": 206}, "polarisation_gained_in_each_field_uC_per_cm2": {"PBEsol": [11.93, 35.89], "LDA": [18.14, 18.14]}, "energy_stored_in_each_field_J_per_cm3": {"PBEsol": [4.99, 5.05], "LDA": [6.93, 6.93]}}, "soft_mode_along_a_b_c_per_cm": {"PBEsol": [65, 65, 65], "LDA": [84, 84, 56]}, "its_share_of_the_ions'_permittivity": {"PBEsol": [0.26, 0.26, 0.43], "LDA": [0.38, 0.38, 0.72]}, "the_cell's_lowest_and_highest_optical_vibration_per_cm": {"PBEsol": [65, 883]}, "gap_eV": {"PBEsol": 2.01, "LDA": 1.93, "HSE06": 3.51, "dielectric-dependent hybrid": 3.3}, "dielectric-dependent_hybrid's_share_of_exact_exchange": 0.149, "space_group": {"r²SCAN+rVV10": "Fmm2, whose arrangement is itself polar", "PBEsol": "Cm, with a polar distortion", "LDA": "Fmm2, whose arrangement is itself polar"}, "a_b_c_A": {"PBEsol": [4.58, 4.58, 2.933], "LDA": [4.536, 4.536, 2.912]}, "angles_deg": {"PBEsol": [90.0, 90.0, 88.9], "LDA": [90.0, 90.0, 88.9]}, "volume_per_formula_unit_A3": {"PBEsol": 30.76, "LDA": 29.96}, "mean_polar_shift_of_Ti_along_a_b_c_A": {"PBEsol": [0.036, 0.036, 0.035], "LDA": [0.034, 0.034, 0.0]}, "polarisation_of_the_ions'_shifts_by_formal_charges_uC_per_cm2": {"PBEsol": 10.4, "LDA": 7.9}, "changes": {"from": "rutile TiO₂, stress-free", "1000 over the mean static permittivity": {"PBEsol": 3.7, "LDA": 0.9, "methods_agree_on_the_sign": "no"}, "the permittivity between fields of ±1 MV/cm along the most polarisable axis": {"PBEsol": -144.0, "LDA": -66.0, "methods_agree_on_the_sign": "yes"}, "the gap, in eV": {"PBEsol": 0.14, "LDA": 0.09, "HSE06": 0.11, "dielectric-dependent hybrid": 0.3, "methods_agree_on_the_sign": "yes"}}, "notes_on_the_results": {"doubts": ["In r²SCAN+rVV10 a vibration that carries a dipole is so soft that the static permittivity along c (the most polarisable axis in PBEsol) is uncertain by more than 20%.", "The functionals differ more than twofold on the static permittivity along c (the most polarisable axis in PBEsol).", "The cell has a polar distortion in PBEsol but not in r²SCAN+rVV10 and the LDA, so their static permittivities may lie on opposite sides of a polar instability.", "In PBEsol a field of 1 MV/cm seems to switch the cell to another polarisation or form, which may even lie slightly lower, so the permittivity between the fields includes that jump, and may not be reversible.", "In r²SCAN+rVV10, PBEsol and the LDA the cell is polar, so its permittivity may be a frozen ferroelectric's, and far from that at room temperature."]}, "run_times": ["a search with the learned potential PET-MAD, 6 runs (10 to 47 atoms): 32 to 370 s each on 16 vCPUs (AMD EPYC, Intel Xeon).", "a search with the learned potential PET-MAD, 4 runs (47 atoms): 250 to 489 s each on 32 vCPUs (AMD EPYC, Intel Xeon).", "PBEsol relaxation in VASP, 24 runs (47 atoms): 126 to 1,021 s each on 32 vCPUs (AMD EPYC, Intel Xeon).", "PBEsol forces on displaced atoms in VASP, 17 runs (47 atoms): 895 to 2,629 s each on 32 vCPUs (AMD EPYC, Intel Xeon).", "r²SCAN+rVV10 relaxation in VASP, 5 runs (47 atoms): 513 to 1,825 s each on 32 vCPUs (AMD EPYC, Intel Xeon).", "PBEsol permittivity and Born charges by perturbation theory in VASP, 3 runs (47 atoms): 2,577 to 4,740 s each on 32 vCPUs (AMD EPYC).", "r²SCAN+rVV10 forces on displaced atoms in VASP, 10 runs (47 atoms): 785 to 2,302 s each on 32 vCPUs (AMD EPYC, Intel Xeon).", "r²SCAN+rVV10 relaxation under constant forces in VASP, 3 runs (47 atoms): 1,192 to 2,195 s each on 32 vCPUs (AMD EPYC, Intel Xeon).", "r²SCAN+rVV10 levels on a fine mesh in VASP (47 atoms): 775 s on 32 vCPUs (AMD EPYC).", "PBEsol relaxation under constant forces in VASP, 3 runs (47 atoms): 478 to 1,297 s each on 32 vCPUs (AMD EPYC).", "PBEsol levels on a fine mesh in VASP, 5 runs (47 atoms): 510 to 1,058 s each on 32 vCPUs (AMD EPYC).", "LDA relaxation in VASP, 4 runs (47 atoms): 99 to 993 s each on 32 vCPUs (AMD EPYC, Intel Xeon).", "LDA forces on displaced atoms in VASP, 5 runs (47 atoms): 299 to 1,568 s each on 32 vCPUs (AMD EPYC).", "LDA permittivity and Born charges by perturbation theory in VASP (47 atoms): 2,703 s on 32 vCPUs (AMD EPYC).", "LDA relaxation under constant forces in VASP (47 atoms): 1,160 s on 32 vCPUs (AMD EPYC).", "LDA levels on a fine mesh in VASP (47 atoms): 713 s on 32 vCPUs (AMD EPYC).", "HSE06 single point in VASP, 6 runs (10 to 47 atoms): 59 to 1,641 s each on 32 vCPUs (AMD EPYC, Intel Xeon).", "dielectric-dependent hybrid single point in VASP (47 atoms): 1,120 s on 32 vCPUs (Intel Xeon).", "PBEsol relaxation in VASP, 6 runs (10 to 24 atoms): 11 to 577 s each on 16 vCPUs (AMD EPYC, Intel Xeon).", "PBEsol forces on displaced atoms in VASP, 8 runs (24 atoms): 512 to 931 s each on 16 vCPUs (AMD EPYC, Intel Xeon).", "r²SCAN+rVV10 relaxation in VASP, 2 runs (10 to 24 atoms): 203 to 1,492 s each on 16 vCPUs (AMD EPYC).", "PBEsol permittivity and Born charges by perturbation theory in VASP (24 atoms): 1,226 s on 16 vCPUs (AMD EPYC).", "r²SCAN+rVV10 forces on displaced atoms in VASP, 2 runs (24 atoms): 730 to 773 s each on 16 vCPUs (Intel Xeon).", "LDA relaxation in VASP, 2 runs (10 to 24 atoms): 18 to 877 s each on 16 vCPUs (AMD EPYC, Intel Xeon).", "LDA forces on displaced atoms in VASP (24 atoms): 286 s on 16 vCPUs (Intel Xeon).", "PBEsol levels on a fine mesh in VASP, 2 runs (10 to 24 atoms): 49 to 295 s each on 16 vCPUs (AMD EPYC, Intel Xeon)."]}